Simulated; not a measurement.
{"material": "Rh in Ti", "family": "solutes and basal stacking faults in ruthenium and titanium", "design": {"metal": "Ti", "solute": "Rh"}, "method": "The DFT code. r²SCAN with PAW at 420 eV and Gaussian smearing of 0.2 eV, extrapolated to none. Periodic stacks of six basal layers of four atoms, with and without the intrinsic fault I₂, have their atoms relaxed in a fixed cell, on a mesh of 17×17×6 k-points in Ru and 15×15×6 in Ti. A solute's volume comes from the stress in a crystal of 96 atoms, which the learned potential PET-OMat (for Ru) or PET-MAD (for Ti) relaxes first. V, Cr, Mn, Fe and Co are given a starting spin. If that potential finds that a rattle lowers any stack with the solute, all four start from its rattled minima, on a coarser mesh.", "check_against_measurements": {"summary": "No measured slope was found for any hcp metal, so the checks are on others. Five solutes' slopes in Cu and Ag were off by 60% of their size, and the ratio between two pure fcc metals' faults by about 30%. A sixth slope, of Mg in Al (Kritzinger 1967), whose measured change is within its own error, was missed by 36 mJ/m² for each at.%. The one hcp metal with a measured fault, Co, came out with the wrong sign (−75 mJ/m², against 27, Korner 1983), and so isn't offered.", "properties": {"slope of the stacking-fault energy": {"bar": "unchecked", "least_change_taken_as_resolved": "20 mJ/m² per at.%"}}}, "no_result": "In the learned potential PET-MAD, two layers of a stack slide 1.0 Å over each other, so it no longer has the stacking that was meant.", "run_times": ["r²SCAN lattice constants in the DFT code (2 atoms): 86 s on 16 vCPUs (Intel Xeon).", "r²SCAN equation of state in the DFT code (2 atoms): 23 s on 16 vCPUs (Intel Xeon).", "vibrations with the learned potential PET-MAD (96 atoms): 45 s on 16 vCPUs (AMD EPYC).", "search for sites, and vibrations, with the learned potential PET-MAD (96 atoms): 136 s on 16 vCPUs (AMD EPYC).", "r²SCAN relaxation, 3 runs (24 to 96 atoms): 23 to 716 s each on 16 vCPUs (AMD EPYC).", "r²SCAN relaxation (24 atoms): 325 s on 60 vCPUs (AMD EPYC).", "search for states of lower symmetry with the learned potential PET-MAD (24 atoms): 56 s on 16 vCPUs (AMD EPYC)."]}